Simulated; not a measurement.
{"material": "Ga(010) on Nb-ended NbB₂(0001) (aluminium diboride structure)", "family": "metal films on borides", "design": {"metal": "Ga(010)", "substrate": "NbB2(0001):Nb"}, "interface": "Ga(010) on Nb-ended NbB₂(0001) (aluminium diboride structure)", "metal_structure": "α-gallium", "model": "A clean film on a clean face, at 0 K. It is strained to a common cell with at least six of its atoms to a layer, and never to a smaller one or a multiple of that, even where the two lattices match, so it usually meets the face at many different sites. The work of adhesion is the work to part them, or twice the metal's surface energy if that is less. The contact angle follows from it by the Young–Dupré equation.", "method": "r²SCAN+rVV10 with PAW at 450 eV, in the DFT code. The learned potential PET-MAD searched for the face's reconstruction and the film's placing, and DFT relaxed the lowest that it found, with the ceramic's lower half held and the film's outer layers rigid. There is no dipole correction. Each material's crystal and surface energy, and an insulator's band edges, were calculated once beforehand, and aren't among this design's timed runs.", "check_against_measurements": {"summary": "The work of adhesion was compared with published wetting, mostly read at second hand (Samsonov 1973, Passerone 2006 and 2007, and others). Nearly all is of liquid drops, whose works were divided by 0.78, the median ratio of the liquids' measured tensions to the calculated surface energies. On 18 pairs, changes were 1.21 J/m² off, against 1.36 for predicting none. All 18 were calculated to wet fully, though 13 were measured at over 90°, perhaps on oxidised faces. Each value is then twice the metal's surface energy, whatever the substrate. With one disputed pair, Cu on TiB₂, the method is no better than predicting no change. The height is unchecked. Those pairs are all on TiB₂, ZrB₂ and HfB₂, so the other borides are unchecked, as are films of Sb, Bi and compounds.", "properties": {"work of adhesion": {"bar": "missed, with an error in a change of 1.21 J/m² where at most 0.45 was allowed, and 55% of signs right where 80% were needed", "least_change_taken_as_resolved": "1.3 J/m²"}}}, "caution": "Some of these results are doubtful; see the notes after them.", "work_of_adhesion_J_per_m2": 2.64, "work_to_part_J_per_m2": 3.7, "work_to_part_before_sides_relax_J_per_m2": 4.16, "work_to_part_by_PET_MAD_J_per_m2": 3.42, "given_back_as_sides_relax_J_per_m2": {"film": 0.4, "ceramic": 0.06}, "contact_angle_degrees": 0, "metal_surface_energy_J_per_m2": 1.32, "ceramic_surface_energy_mean_of_both_faces_J_per_m2": 3.32, "first_layer_above_highest_ceramic_atom_angstrom": 2.11, "first_layer_to_nearest_ceramic_atom": {"Ga–B": {"least_angstrom": 3.68, "mean_angstrom": 3.74, "film_atoms": 10, "film_atoms_near_the_least": 10, "near_means_within_angstrom": 0.35}, "Ga–Nb": {"least_angstrom": 2.69, "mean_angstrom": 2.74, "film_atoms": 10, "film_atoms_near_the_least": 10, "near_means_within_angstrom": 0.35}}, "in_the_top_angstrom_of_a_cell_of_the_bare_face": "1 Nb", "area_angstrom2": 99.9, "film_principal_strains": [0.0182, -0.0209], "angle_as_laid_between_film_shortest_in_plane_bond_and_face_shortest_repeat_degrees": 12.0, "k_mesh": [4, 2, 1], "crystals": ["Ga is indexed in Cmce, with a = 4.461 Å, b = 7.564 Å, c = 4.491 Å, as DFT relaxed it."], "structure_relaxed_by_PET_MAD": {"cell_angstrom": [[6.199, 0.0, 0.0], [3.1, 16.107, 0.0], [0.0, 0.0, 30.714]], "elements": ["B", "B", "B", "B", "B", "B", "B", "B", "B", "B", "B", "B", "B", "B", "B", "B", "B", "B", "B", "B", "B", "B", "B", "B", "Nb", "Nb", "Nb", "Nb", "Nb", "Nb", "Nb", "Nb", "Nb", "Nb", "Nb", "Nb", "B", "B", "B", "B", "B", "B", "B", "B", "B", "B", "B", "B", "B", "B", "B", "B", "B", "B", "B", "B", "B", "B", "B", "B", "Nb", "Nb", "Nb", "Nb", "Nb", "Nb", "Nb", "Nb", "Nb", "Nb", "Nb", "Nb", "B", "B", "B", "B", "B", "B", "B", "B", "B", "B", "B", "B", "B", "B", "B", "B", "B", "B", "B", "B", "B", "B", "B", "B", "Nb", "Nb", "Nb", "Nb", "Nb", "Nb", "Nb", "Nb", "Nb", "Nb", "Nb", "Nb", "Ga", "Ga", "Ga", "Ga", "Ga", "Ga", "Ga", "Ga", "Ga", "Ga", "Ga", "Ga", "Ga", "Ga", "Ga", "Ga", "Ga", "Ga", "Ga", "Ga", "Ga", "Ga", "Ga", "Ga", "Ga", "Ga", "Ga", "Ga", "Ga", "Ga", "Ga", "Ga", "Ga", "Ga", "Ga", "Ga", "Ga", "Ga", "Ga", "Ga", "Ga", "Ga", "Ga", "Ga", "Ga", "Ga", "Ga", "Ga", "Ga", "Ga", "Ga", "Ga", "Ga", "Ga", "Ga", "Ga", "Ga", "Ga", "Ga", "Ga"], "positions_angstrom": [[6.199, 1.789, 5.5], [3.1, 1.789, 5.5], [1.55, 4.474, 5.5], [4.649, 4.474, 5.5], [3.1, 7.158, 5.5], [7.749, 9.843, 5.5], [6.199, 7.158, 5.5], [4.649, 9.843, 5.5], [3.1, 12.527, 5.5], [6.199, 12.527, 5.5], [4.649, 15.212, 5.5], [7.749, 15.212, 5.5], [1.55, 0.894, 5.5], [4.65, 0.894, 5.5], [3.1, 3.579, 5.5], [6.2, 3.579, 5.5], [4.65, 6.263, 5.5], [3.1, 8.948, 5.5], [1.55, 6.263, 5.5], [6.199, 8.948, 5.5], [4.65, 11.632, 5.5], [7.749, 11.632, 5.5], [6.199, 14.317, 5.5], [3.1, 14.317, 5.5], [3.1, 16.106, 7.157], [6.199, 16.106, 7.157], [1.55, 2.684, 7.157], [4.65, 2.684, 7.157], [3.1, 5.368, 7.157], [1.55, 8.053, 7.157], [6.199, 5.368, 7.157], [4.65, 8.053, 7.157], [3.1, 10.737, 7.157], [6.199, 10.737, 7.157], [4.65, 13.422, 7.157], [7.749, 13.422, 7.157], [6.199, 1.79, 8.788], [3.1, 1.79, 8.788], [1.55, 4.474, 8.788], [4.65, 4.474, 8.788], [3.1, 7.158, 8.788], [7.749, 9.843, 8.788], [6.199, 7.158, 8.788], [4.65, 9.843, 8.788], [3.1, 12.527, 8.788], [6.199, 12.527, 8.788], [4.65, 15.212, 8.788], [7.749, 15.212, 8.788], [1.55, 0.895, 8.788], [4.65, 0.895, 8.788], [3.1, 3.579, 8.788], [6.2, 3.579, 8.788], [4.65, 6.264, 8.788], [3.1, 8.948, 8.788], [1.55, 6.264, 8.788], [6.199, 8.948, 8.788], [4.65, 11.632, 8.788], [7.749, 11.632, 8.788], [6.199, 14.317, 8.788], [3.1, 14.317, 8.788], [0.0, 0.006, 10.473], [3.102, 0.006, 10.472], [1.552, 2.686, 10.472], [4.651, 2.686, 10.48], [3.103, 5.366, 10.474], [1.551, 8.051, 10.454], [6.2, 5.366, 10.473], [4.651, 8.052, 10.456], [3.101, 10.739, 10.454], [6.2, 10.739, 10.455], [4.65, 13.427, 10.453], [7.751, 13.427, 10.453], [6.192, 1.785, 12.166], [3.109, 1.786, 12.162], [1.553, 4.483, 12.149], [4.65, 4.476, 12.167], [3.098, 7.147, 12.128], [7.747, 9.846, 12.114], [6.202, 7.15, 12.122], [4.65, 9.855, 12.127], [3.103, 12.519, 12.117], [6.195, 12.519, 12.117], [4.648, 15.217, 12.152], [7.752, 15.221, 12.152], [1.55, 0.885, 12.148], [4.652, 0.892, 12.167], [3.11, 3.583, 12.167], [6.193, 3.582, 12.162], [4.649, 6.255, 12.156], [3.096, 8.956, 12.118], [1.553, 6.259, 12.154], [6.203, 8.958, 12.121], [4.65, 11.63, 12.115], [7.748, 11.623, 12.124], [6.197, 14.326, 12.12], [3.102, 14.33, 12.124], [3.108, 16.111, 13.748], [6.196, 16.107, 13.726], [1.552, 2.682, 13.647], [4.652, 2.683, 13.722], [3.098, 5.36, 13.749], [1.552, 8.063, 13.657], [6.208, 5.364, 13.729], [4.649, 8.055, 13.614], [3.097, 10.736, 13.676], [6.201, 10.741, 13.689], [4.649, 13.414, 13.654], [7.751, 13.42, 13.608], [14.031, 20.603, 15.977], [10.978, 17.365, 15.934], [15.629, 29.99, 15.821], [13.91, 27.732, 15.868], [9.188, 23.609, 15.807], [12.518, 23.609, 15.822], [10.735, 20.191, 15.938], [13.856, 16.958, 15.978], [12.277, 30.079, 15.818], [17.034, 25.935, 15.882], [12.617, 18.906, 17.572], [9.442, 15.808, 17.552], [15.819, 28.094, 17.583], [12.614, 25.49, 17.646], [15.781, 21.909, 17.595], [12.238, 21.771, 17.549], [15.279, 18.644, 17.564], [15.202, 31.71, 17.582], [12.131, 28.205, 17.635], [15.126, 25.403, 17.61], [12.666, 22.239, 20.008], [15.766, 19.017, 20.008], [12.666, 15.796, 20.008], [12.666, 28.681, 20.008], [15.766, 25.46, 20.008], [15.239, 21.691, 20.008], [12.139, 18.47, 20.008], [18.339, 31.355, 20.008], [15.239, 28.134, 20.008], [12.139, 24.912, 20.008], [11.116, 20.628, 21.432], [14.216, 17.407, 21.432], [14.216, 30.292, 21.432], [17.316, 27.07, 21.432], [14.216, 23.849, 21.432], [13.689, 20.08, 21.432], [10.589, 16.859, 21.432], [16.789, 29.744, 21.432], [13.689, 26.523, 21.432], [16.789, 23.302, 21.432], [14.216, 20.628, 23.79], [11.116, 17.407, 23.79], [17.316, 30.292, 23.79], [14.216, 27.071, 23.79], [11.116, 23.849, 23.79], [13.689, 23.302, 23.79], [10.589, 20.08, 23.79], [13.689, 16.859, 23.79], [13.689, 29.744, 23.79], [16.789, 26.523, 23.79], [12.666, 19.017, 25.214], [9.566, 15.796, 25.214], [15.766, 28.681, 25.214], [12.666, 25.46, 25.214], [15.766, 22.239, 25.214], [12.139, 21.691, 25.214], [15.239, 18.47, 25.214], [15.239, 31.355, 25.214], [12.139, 28.134, 25.214], [15.239, 24.912, 25.214]]}, "structure_relaxed_by_DFT": {"cell_angstrom": [[6.199, 0.0, 0.0], [3.1, 16.107, 0.0], [0.0, 0.0, 30.714]], "elements": ["B", "B", "B", "B", "B", "B", "B", "B", "B", "B", "B", "B", "B", "B", "B", "B", "B", "B", "B", "B", "B", "B", "B", "B", "Nb", "Nb", "Nb", "Nb", "Nb", "Nb", "Nb", "Nb", "Nb", "Nb", "Nb", "Nb", "B", "B", "B", "B", "B", "B", "B", "B", "B", "B", "B", "B", "B", "B", "B", "B", "B", "B", "B", "B", "B", "B", "B", "B", "Nb", "Nb", "Nb", "Nb", "Nb", "Nb", "Nb", "Nb", "Nb", "Nb", "Nb", "Nb", "B", "B", "B", "B", "B", "B", "B", "B", "B", "B", "B", "B", "B", "B", "B", "B", "B", "B", "B", "B", "B", "B", "B", "B", "Nb", "Nb", "Nb", "Nb", "Nb", "Nb", "Nb", "Nb", "Nb", "Nb", "Nb", "Nb", "Ga", "Ga", "Ga", "Ga", "Ga", "Ga", "Ga", "Ga", "Ga", "Ga", "Ga", "Ga", "Ga", "Ga", "Ga", "Ga", "Ga", "Ga", "Ga", "Ga", "Ga", "Ga", "Ga", "Ga", "Ga", "Ga", "Ga", "Ga", "Ga", "Ga", "Ga", "Ga", "Ga", "Ga", "Ga", "Ga", "Ga", "Ga", "Ga", "Ga", "Ga", "Ga", "Ga", "Ga", "Ga", "Ga", "Ga", "Ga", "Ga", "Ga", "Ga", "Ga", "Ga", "Ga", "Ga", "Ga", "Ga", "Ga", "Ga", "Ga"], "positions_angstrom": [[6.199, 1.789, 5.5], [3.1, 1.789, 5.5], [1.55, 4.474, 5.5], [4.649, 4.474, 5.5], [3.1, 7.158, 5.5], [7.749, 9.843, 5.5], [6.199, 7.158, 5.5], [4.649, 9.843, 5.5], [3.1, 12.527, 5.5], [6.199, 12.527, 5.5], [4.649, 15.212, 5.5], [7.749, 15.212, 5.5], [1.55, 0.894, 5.5], [4.65, 0.894, 5.5], [3.1, 3.579, 5.5], [6.2, 3.579, 5.5], [4.65, 6.263, 5.5], [3.1, 8.948, 5.5], [1.55, 6.263, 5.5], [6.199, 8.948, 5.5], [4.65, 11.632, 5.5], [7.749, 11.632, 5.5], [6.199, 14.317, 5.5], [3.1, 14.317, 5.5], [3.1, 16.106, 7.157], [6.199, 16.106, 7.157], [1.55, 2.684, 7.157], [4.65, 2.684, 7.157], [3.1, 5.368, 7.157], [1.55, 8.053, 7.157], [6.199, 5.368, 7.157], [4.65, 8.053, 7.157], [3.1, 10.737, 7.157], [6.199, 10.737, 7.157], [4.65, 13.422, 7.157], [7.749, 13.422, 7.157], [6.199, 1.79, 8.788], [3.1, 1.79, 8.788], [1.55, 4.474, 8.788], [4.65, 4.474, 8.788], [3.1, 7.158, 8.788], [7.749, 9.843, 8.788], [6.199, 7.158, 8.788], [4.65, 9.843, 8.788], [3.1, 12.527, 8.788], [6.199, 12.527, 8.788], [4.65, 15.212, 8.788], [7.749, 15.212, 8.788], [1.55, 0.895, 8.788], [4.65, 0.895, 8.788], [3.1, 3.579, 8.788], [6.2, 3.579, 8.788], [4.65, 6.264, 8.788], [3.1, 8.948, 8.788], [1.55, 6.264, 8.788], [6.199, 8.948, 8.788], [4.65, 11.632, 8.788], [7.749, 11.632, 8.788], [6.199, 14.317, 8.788], [3.1, 14.317, 8.788], [-0.002, -0.001, 10.446], [3.102, -0.001, 10.445], [1.55, 2.683, 10.451], [4.65, 2.683, 10.453], [3.102, 5.368, 10.446], [1.55, 8.05, 10.437], [6.198, 5.368, 10.446], [4.649, 8.051, 10.437], [3.1, 10.737, 10.433], [6.199, 10.737, 10.432], [4.65, 13.424, 10.436], [7.75, 13.423, 10.436], [6.196, 1.784, 12.133], [3.104, 1.784, 12.129], [1.552, 4.482, 12.122], [4.649, 4.483, 12.137], [3.101, 7.15, 12.107], [7.748, 9.843, 12.088], [6.2, 7.153, 12.104], [4.652, 9.848, 12.102], [3.103, 12.52, 12.092], [6.199, 12.519, 12.094], [4.648, 15.216, 12.125], [7.753, 15.216, 12.127], [1.548, 0.884, 12.122], [4.65, 0.883, 12.137], [3.104, 3.582, 12.133], [6.195, 3.582, 12.129], [4.647, 6.258, 12.129], [3.098, 8.954, 12.092], [1.552, 6.258, 12.125], [6.201, 8.956, 12.096], [4.651, 11.631, 12.088], [7.748, 11.627, 12.101], [6.201, 14.321, 12.102], [3.101, 14.324, 12.106], [3.109, 16.105, 13.73], [6.191, 16.101, 13.704], [1.55, 2.683, 13.623], [4.65, 2.682, 13.666], [3.091, 5.366, 13.728], [1.552, 8.06, 13.628], [6.21, 5.37, 13.704], [4.65, 8.052, 13.603], [3.1, 10.736, 13.638], [6.201, 10.739, 13.656], [4.651, 13.415, 13.626], [7.752, 13.423, 13.598], [14.049, 20.544, 15.913], [10.947, 17.346, 15.899], [15.58, 30.053, 15.784], [13.906, 27.658, 15.818], [9.254, 23.57, 15.767], [12.457, 23.538, 15.785], [10.766, 20.215, 15.901], [13.856, 17.015, 15.913], [12.345, 30.123, 15.785], [17.078, 26.023, 15.833], [12.604, 18.936, 17.578], [9.419, 15.831, 17.544], [15.795, 28.13, 17.55], [12.643, 25.412, 17.606], [15.786, 21.884, 17.59], [12.287, 21.722, 17.542], [15.315, 18.616, 17.568], [15.216, 31.755, 17.579], [12.148, 28.23, 17.599], [15.195, 25.38, 17.572], [12.666, 22.243, 20.003], [15.766, 19.021, 20.003], [12.666, 15.8, 20.003], [12.666, 28.685, 20.003], [15.766, 25.464, 20.003], [15.239, 21.695, 20.003], [12.139, 18.474, 20.003], [18.338, 31.359, 20.003], [15.239, 28.138, 20.003], [12.139, 24.916, 20.003], [11.116, 20.632, 21.428], [14.216, 17.411, 21.428], [14.216, 30.296, 21.428], [17.316, 27.075, 21.428], [14.216, 23.853, 21.428], [13.689, 20.084, 21.428], [10.589, 16.863, 21.428], [16.788, 29.748, 21.428], [13.689, 26.527, 21.428], [16.788, 23.306, 21.428], [14.216, 20.632, 23.785], [11.116, 17.411, 23.785], [17.316, 30.296, 23.785], [14.216, 27.075, 23.785], [11.116, 23.853, 23.785], [13.689, 23.306, 23.785], [10.589, 20.084, 23.785], [13.689, 16.863, 23.785], [13.689, 29.748, 23.785], [16.788, 26.527, 23.785], [12.666, 19.021, 25.21], [9.566, 15.8, 25.21], [15.766, 28.685, 25.21], [12.666, 25.464, 25.21], [15.766, 22.243, 25.21], [12.139, 21.695, 25.21], [15.239, 18.474, 25.21], [15.239, 31.359, 25.21], [12.139, 28.138, 25.21], [15.239, 24.916, 25.21]]}, "work_of_adhesion_is_capped": "The calculated work to part is larger than the metal's own work of cohesion, so the work of adhesion is the latter. The work to part is the interface's, and a margin of under about 0.1 J/m² doesn't settle which would break first.", "notes_on_the_results": {"warnings": ["The first layer's atoms have moved sideways against one another by 0.9 Å in rms, so that layer has turned or rearranged under the rest of the film, and the results are for that structure. In PET-MAD this placing takes 3.42 J/m² to part, against a median of 3.42 for all 16.", "Ga(010) is a costly face of α-Ga (1.32 J/m², against 0.75 for (100) by the same method), so it overstates how strongly gallium can hold."]}, "run_times": ["search of a film's placings with PET-MAD (168 atoms): 136 s on 16 vCPUs (Intel Xeon).", "r²SCAN+rVV10 relaxation of a slab, 6 runs (60 to 168 atoms): 69 to 2,263 s each on 16 vCPUs (AMD EPYC, Intel Xeon)."]}